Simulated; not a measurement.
{"series": "On surfaces of Al₂O₃ that end in a halide, a metal atom takes 3 H in exchange for the surface's halide", "what_changes": "the face or the site", "about": "These values are gathered from the members' own records, and the series may have further members that aren't given here. A pair of members is compared in the methods that have both. The methods disagree on it if two put it in opposite orders, each by more than any stated margin, and it's otherwise too close to tell if one is within that margin. Signs are counted likewise. A percentage is null where the mean size is within the margin. Agreement between methods doesn't show that they're right.", "quantities": [{"quantity": "the energy to take up the last ligand from its acid, in eV", "methods_and_checks": ["A model of a step in thermal atomic layer etching. Materials and reagents are varied systematically, so this pair needn't be a known or workable etch. Each value is the energy of its equation's right side less the left, so a large positive one is a very unfavourable step. What isn't in square brackets is a gas. Each gas is the one written molecule, though some would condense or form dimers, as those of Al and Ga do strongly. Plane-wave PAW DFT, with no zero-point terms. Learned potentials proposed the structures, r²SCAN+rVV10 converged them, and any other method is a single point on those. RPBE has no dispersion term, so can put a state that dispersion binds, as it does a large adsorbed molecule, far too high. This sort missed our check against the temperatures at which chlorosilanes and TiCl₄ begin to etch fluoride powders, which tests only an order. Over 17 cases, the energy of an atom's whole removal from one flat face in r²SCAN+rVV10 put 28 of 38 like pairs (74%) in the measured order, where the mark was 75% and chance gives 50%. Those cases rest on seven slabs, and no other ligand or sort of surface was tested. With two or more ligands on the atom, one search alone can miss a far lower form. "], "members": [{"member": "amorphous Al₂O₃ with 7.2 F per nm²", "note": "[Al with 2 H] + H₂ → [Al with 3 H] + HF. With 2 H, the Al atom has moved 2.7 Å from its site. With 3 H, the Al atom has moved 2.8 Å from its site. By a learned potential, the surface with 3 H on its Al atom and 3 F fewer is metastable by about 0.4 eV. The whole face can rebuild to a lower form. Its own record lists a doubt.", "r²SCAN+rVV10": 2.26, "HSE06-D3(BJ)": 2.02, "rev-vdW-DF2": 2.09, "RPBE": 1.87, "ωB97M-V": 2.19}, {"member": "fluorinated α-Al₂O₃(0001), with 10.2 F per nm²", "note": "One of its states wasn't found as a sound minimum, though it may have one."}, {"member": "fluorinated α-Al₂O₃(0001), with 15.3 F per nm²", "note": "[Al with 2 H] + H₂ → [Al with 3 H] + HF. Its own record lists a doubt.", "r²SCAN+rVV10": 2.2, "HSE06-D3(BJ)": 1.92, "rev-vdW-DF2": 2.01, "RPBE": 1.71, "ωB97M-V": 2.11}], "agreement": {"margin": 0.03, "all methods but RPBE": {"on_each_member's_sign": {"agree": 2, "disagree": 0}, "on_each_pair's_order": {"agree": 1, "disagree": 0}}, "all methods": {"on_each_member's_sign": {"agree": 2, "disagree": 0}, "on_each_pair's_order": {"agree": 1, "disagree": 0}}, "HSE06-D3(BJ) against r²SCAN+rVV10": {"on_each_member's_sign": {"agree": 2, "disagree": 0}, "on_each_pair's_order": {"agree": 1, "disagree": 0}, "mean_difference": -0.26, "mean_absolute_difference_as_percent_of_the_mean_size": 11.7, "mean_absolute_difference_in_changes_between_members_as_percent_of_their_mean_size": 66.7}, "rev-vdW-DF2 against r²SCAN+rVV10": {"on_each_member's_sign": {"agree": 2, "disagree": 0}, "on_each_pair's_order": {"agree": 1, "disagree": 0}, "mean_difference": -0.18, "mean_absolute_difference_as_percent_of_the_mean_size": 8.1, "mean_absolute_difference_in_changes_between_members_as_percent_of_their_mean_size": 33.3}, "ωB97M-V against r²SCAN+rVV10": {"on_each_member's_sign": {"agree": 2, "disagree": 0}, "on_each_pair's_order": {"agree": 1, "disagree": 0}, "mean_difference": -0.08, "mean_absolute_difference_as_percent_of_the_mean_size": 3.6, "mean_absolute_difference_in_changes_between_members_as_percent_of_their_mean_size": 33.3}, "RPBE against r²SCAN+rVV10": {"on_each_member's_sign": {"agree": 2, "disagree": 0}, "on_each_pair's_order": {"agree": 1, "disagree": 0}, "mean_difference": -0.44, "mean_absolute_difference_as_percent_of_the_mean_size": 19.7, "mean_absolute_difference_in_changes_between_members_as_percent_of_their_mean_size": 166.7}}}, {"quantity": "the energy for the atom to leave with its ligands, in eV", "methods_and_checks": ["A model of a step in thermal atomic layer etching. Materials and reagents are varied systematically, so this pair needn't be a known or workable etch. Each value is the energy of its equation's right side less the left, so a large positive one is a very unfavourable step. What isn't in square brackets is a gas. Each gas is the one written molecule, though some would condense or form dimers, as those of Al and Ga do strongly. Plane-wave PAW DFT, with no zero-point terms. Learned potentials proposed the structures, r²SCAN+rVV10 converged them, and any other method is a single point on those. RPBE has no dispersion term, so can put a state that dispersion binds, as it does a large adsorbed molecule, far too high. This sort missed our check against the temperatures at which chlorosilanes and TiCl₄ begin to etch fluoride powders, which tests only an order. Over 17 cases, the energy of an atom's whole removal from one flat face in r²SCAN+rVV10 put 28 of 38 like pairs (74%) in the measured order, where the mark was 75% and chance gives 50%. Those cases rest on seven slabs, and no other ligand or sort of surface was tested. With two or more ligands on the atom, one search alone can miss a far lower form. "], "members": [{"member": "amorphous Al₂O₃ with 7.2 F per nm²", "note": "[Al with 3 H] → [vacancy] + AlH₃. With 3 H, the Al atom has moved 2.8 Å from its site. By a learned potential, the surface with 3 H on its Al atom and 3 F fewer is metastable by about 0.4 eV. The whole face can rebuild to a lower form. Its own record lists a doubt.", "r²SCAN+rVV10": 2.48, "HSE06-D3(BJ)": 2.47, "rev-vdW-DF2": 2.18, "RPBE": 1.45, "ωB97M-V": 2.4}, {"member": "fluorinated α-Al₂O₃(0001), with 10.2 F per nm²", "note": "One of its states wasn't found as a sound minimum, though it may have one."}, {"member": "fluorinated α-Al₂O₃(0001), with 15.3 F per nm²", "note": "[Al with 3 H] → [vacancy] + AlH₃. Its own record lists a doubt.", "r²SCAN+rVV10": 3.58, "HSE06-D3(BJ)": 3.64, "rev-vdW-DF2": 3.11, "RPBE": 2.15, "ωB97M-V": 3.38}], "agreement": {"margin": 0.03, "all methods but RPBE": {"on_each_member's_sign": {"agree": 2, "disagree": 0}, "on_each_pair's_order": {"agree": 1, "disagree": 0}}, "all methods": {"on_each_member's_sign": {"agree": 2, "disagree": 0}, "on_each_pair's_order": {"agree": 1, "disagree": 0}}, "HSE06-D3(BJ) against r²SCAN+rVV10": {"on_each_member's_sign": {"agree": 2, "disagree": 0}, "on_each_pair's_order": {"agree": 1, "disagree": 0}, "mean_difference": 0.025, "mean_absolute_difference_as_percent_of_the_mean_size": 1.2, "mean_absolute_difference_in_changes_between_members_as_percent_of_their_mean_size": 6.4}, "rev-vdW-DF2 against r²SCAN+rVV10": {"on_each_member's_sign": {"agree": 2, "disagree": 0}, "on_each_pair's_order": {"agree": 1, "disagree": 0}, "mean_difference": -0.385, "mean_absolute_difference_as_percent_of_the_mean_size": 12.7, "mean_absolute_difference_in_changes_between_members_as_percent_of_their_mean_size": 15.5}, "ωB97M-V against r²SCAN+rVV10": {"on_each_member's_sign": {"agree": 2, "disagree": 0}, "on_each_pair's_order": {"agree": 1, "disagree": 0}, "mean_difference": -0.14, "mean_absolute_difference_as_percent_of_the_mean_size": 4.6, "mean_absolute_difference_in_changes_between_members_as_percent_of_their_mean_size": 10.9}, "RPBE against r²SCAN+rVV10": {"on_each_member's_sign": {"agree": 2, "disagree": 0}, "on_each_pair's_order": {"agree": 1, "disagree": 0}, "mean_difference": -1.23, "mean_absolute_difference_as_percent_of_the_mean_size": 40.6, "mean_absolute_difference_in_changes_between_members_as_percent_of_their_mean_size": 36.4}}}, {"quantity": "the energy of the whole removal from this site, in eV", "methods_and_checks": ["A model of a step in thermal atomic layer etching. Materials and reagents are varied systematically, so this pair needn't be a known or workable etch. Each value is the energy of its equation's right side less the left, so a large positive one is a very unfavourable step. What isn't in square brackets is a gas. Each gas is the one written molecule, though some would condense or form dimers, as those of Al and Ga do strongly. Plane-wave PAW DFT, with no zero-point terms. Learned potentials proposed the structures, r²SCAN+rVV10 converged them, and any other method is a single point on those. RPBE has no dispersion term, so can put a state that dispersion binds, as it does a large adsorbed molecule, far too high. This sort missed our check against the temperatures at which chlorosilanes and TiCl₄ begin to etch fluoride powders, which tests only an order. Over 17 cases, the energy of an atom's whole removal from one flat face in r²SCAN+rVV10 put 28 of 38 like pairs (74%) in the measured order, where the mark was 75% and chance gives 50%. Those cases rest on seven slabs, and no other ligand or sort of surface was tested. With two or more ligands on the atom, one search alone can miss a far lower form. "], "members": [{"member": "amorphous Al₂O₃ with 7.2 F per nm²", "note": "[surface] + 3 H₂ → [vacancy] + AlH₃ + 3 HF. The whole face can rebuild to a lower form. Its own record lists a doubt.", "r²SCAN+rVV10": 8.67, "HSE06-D3(BJ)": 8.03, "rev-vdW-DF2": 7.87, "RPBE": 6.55, "ωB97M-V": 8.21}, {"member": "fluorinated α-Al₂O₃(0001), with 10.2 F per nm²", "note": "[surface] + 3 H₂ → [vacancy] + AlH₃ + 3 HF. It starts from a rebuilt surface, 0.97 eV below the prepared one in r²SCAN+rVV10, in which the Al atom has moved 5.5 Å and has 3 F and 3 O as neighbours. Its own record lists a doubt.", "r²SCAN+rVV10": 9.8, "HSE06-D3(BJ)": 9.1, "rev-vdW-DF2": 9.0, "RPBE": 7.66, "ωB97M-V": 9.35}, {"member": "fluorinated α-Al₂O₃(0001), with 15.3 F per nm²", "note": "[surface] + 3 H₂ → [vacancy] + AlH₃ + 3 HF. Its own record lists a doubt.", "r²SCAN+rVV10": 10.2, "HSE06-D3(BJ)": 9.42, "rev-vdW-DF2": 9.11, "RPBE": 7.25, "ωB97M-V": 9.72}], "agreement": {"margin": 0.03, "all methods but RPBE": {"on_each_member's_sign": {"agree": 3, "disagree": 0}, "on_each_pair's_order": {"agree": 3, "disagree": 0}}, "all methods": {"on_each_member's_sign": {"agree": 3, "disagree": 0}, "on_each_pair's_order": {"agree": 2, "disagree": 1}}, "HSE06-D3(BJ) against r²SCAN+rVV10": {"on_each_member's_sign": {"agree": 3, "disagree": 0}, "on_each_pair's_order": {"agree": 3, "disagree": 0}, "mean_difference": -0.707, "mean_absolute_difference_as_percent_of_the_mean_size": 7.4, "mean_absolute_difference_in_changes_between_members_as_percent_of_their_mean_size": 9.2}, "rev-vdW-DF2 against r²SCAN+rVV10": {"on_each_member's_sign": {"agree": 3, "disagree": 0}, "on_each_pair's_order": {"agree": 3, "disagree": 0}, "mean_difference": -0.897, "mean_absolute_difference_as_percent_of_the_mean_size": 9.4, "mean_absolute_difference_in_changes_between_members_as_percent_of_their_mean_size": 19.0}, "ωB97M-V against r²SCAN+rVV10": {"on_each_member's_sign": {"agree": 3, "disagree": 0}, "on_each_pair's_order": {"agree": 3, "disagree": 0}, "mean_difference": -0.463, "mean_absolute_difference_as_percent_of_the_mean_size": 4.8, "mean_absolute_difference_in_changes_between_members_as_percent_of_their_mean_size": 2.0}, "RPBE against r²SCAN+rVV10": {"on_each_member's_sign": {"agree": 3, "disagree": 0}, "on_each_pair's_order": {"agree": 2, "disagree": 1}, "mean_difference": -2.4, "mean_absolute_difference_as_percent_of_the_mean_size": 25.1, "mean_absolute_difference_in_changes_between_members_as_percent_of_their_mean_size": 54.2}}}, {"quantity": "the energy to take up the last ligand from another reagent, in eV", "methods_and_checks": ["A model of a step in thermal atomic layer etching. Materials and reagents are varied systematically, so this pair needn't be a known or workable etch. Each value is the energy of its equation's right side less the left, so a large positive one is a very unfavourable step. What isn't in square brackets is a gas. Each gas is the one written molecule, though some would condense or form dimers, as those of Al and Ga do strongly. Plane-wave PAW DFT, with no zero-point terms. Learned potentials proposed the structures, r²SCAN+rVV10 converged them, and any other method is a single point on those. RPBE has no dispersion term, so can put a state that dispersion binds, as it does a large adsorbed molecule, far too high. This sort missed our check against the temperatures at which chlorosilanes and TiCl₄ begin to etch fluoride powders, which tests only an order. Over 17 cases, the energy of an atom's whole removal from one flat face in r²SCAN+rVV10 put 28 of 38 like pairs (74%) in the measured order, where the mark was 75% and chance gives 50%. Those cases rest on seven slabs, and no other ligand or sort of surface was tested. With two or more ligands on the atom, one search alone can miss a far lower form. "], "members": [{"member": "amorphous Al₂O₃ with 7.2 F per nm²", "note": "[Al with 2 H] + SiH₄ → [Al with 3 H] + SiH₃F. With 2 H, the Al atom has moved 2.7 Å from its site. With 3 H, the Al atom has moved 2.8 Å from its site. By a learned potential, the surface with 3 H on its Al atom and 3 F fewer is metastable by about 0.4 eV. The whole face can rebuild to a lower form. Its own record lists a doubt.", "r²SCAN+rVV10": 1.11, "HSE06-D3(BJ)": 1.02, "rev-vdW-DF2": 0.99, "RPBE": 0.89, "ωB97M-V": 1.09}, {"member": "fluorinated α-Al₂O₃(0001), with 10.2 F per nm²", "note": "One of its states wasn't found as a sound minimum, though it may have one."}, {"member": "fluorinated α-Al₂O₃(0001), with 15.3 F per nm²", "note": "[Al with 2 H] + SiH₄ → [Al with 3 H] + SiH₃F. Its own record lists a doubt.", "r²SCAN+rVV10": 1.05, "HSE06-D3(BJ)": 0.93, "rev-vdW-DF2": 0.91, "RPBE": 0.74, "ωB97M-V": 1.01}], "agreement": {"margin": 0.03, "all methods but RPBE": {"on_each_member's_sign": {"agree": 2, "disagree": 0}, "on_each_pair's_order": {"agree": 1, "disagree": 0}}, "all methods": {"on_each_member's_sign": {"agree": 2, "disagree": 0}, "on_each_pair's_order": {"agree": 1, "disagree": 0}}, "HSE06-D3(BJ) against r²SCAN+rVV10": {"on_each_member's_sign": {"agree": 2, "disagree": 0}, "on_each_pair's_order": {"agree": 1, "disagree": 0}, "mean_difference": -0.105, "mean_absolute_difference_as_percent_of_the_mean_size": 9.7, "mean_absolute_difference_in_changes_between_members_as_percent_of_their_mean_size": 50.0}, "rev-vdW-DF2 against r²SCAN+rVV10": {"on_each_member's_sign": {"agree": 2, "disagree": 0}, "on_each_pair's_order": {"agree": 1, "disagree": 0}, "mean_difference": -0.13, "mean_absolute_difference_as_percent_of_the_mean_size": 12.0, "mean_absolute_difference_in_changes_between_members_as_percent_of_their_mean_size": 33.3}, "ωB97M-V against r²SCAN+rVV10": {"on_each_member's_sign": {"agree": 2, "disagree": 0}, "on_each_pair's_order": {"agree": 1, "disagree": 0}, "mean_difference": -0.03, "mean_absolute_difference_as_percent_of_the_mean_size": 2.8, "mean_absolute_difference_in_changes_between_members_as_percent_of_their_mean_size": 33.3}, "RPBE against r²SCAN+rVV10": {"on_each_member's_sign": {"agree": 2, "disagree": 0}, "on_each_pair's_order": {"agree": 1, "disagree": 0}, "mean_difference": -0.265, "mean_absolute_difference_as_percent_of_the_mean_size": 24.5, "mean_absolute_difference_in_changes_between_members_as_percent_of_their_mean_size": 150.0}}}, {"quantity": "the energy of the whole removal from this site by that reagent, in eV", "methods_and_checks": ["A model of a step in thermal atomic layer etching. Materials and reagents are varied systematically, so this pair needn't be a known or workable etch. Each value is the energy of its equation's right side less the left, so a large positive one is a very unfavourable step. What isn't in square brackets is a gas. Each gas is the one written molecule, though some would condense or form dimers, as those of Al and Ga do strongly. Plane-wave PAW DFT, with no zero-point terms. Learned potentials proposed the structures, r²SCAN+rVV10 converged them, and any other method is a single point on those. RPBE has no dispersion term, so can put a state that dispersion binds, as it does a large adsorbed molecule, far too high. This sort missed our check against the temperatures at which chlorosilanes and TiCl₄ begin to etch fluoride powders, which tests only an order. Over 17 cases, the energy of an atom's whole removal from one flat face in r²SCAN+rVV10 put 28 of 38 like pairs (74%) in the measured order, where the mark was 75% and chance gives 50%. Those cases rest on seven slabs, and no other ligand or sort of surface was tested. With two or more ligands on the atom, one search alone can miss a far lower form. "], "members": [{"member": "amorphous Al₂O₃ with 7.2 F per nm²", "note": "[surface] + 3 SiH₄ → [vacancy] + AlH₃ + 3 SiH₃F. The whole face can rebuild to a lower form. Its own record lists a doubt.", "r²SCAN+rVV10": 5.2, "HSE06-D3(BJ)": 5.03, "rev-vdW-DF2": 4.57, "RPBE": 3.63, "ωB97M-V": 4.9}, {"member": "fluorinated α-Al₂O₃(0001), with 10.2 F per nm²", "note": "[surface] + 3 SiH₄ → [vacancy] + AlH₃ + 3 SiH₃F. It starts from a rebuilt surface, 0.97 eV below the prepared one in r²SCAN+rVV10, in which the Al atom has moved 5.5 Å and has 3 F and 3 O as neighbours. Its own record lists a doubt.", "r²SCAN+rVV10": 6.33, "HSE06-D3(BJ)": 6.11, "rev-vdW-DF2": 5.69, "RPBE": 4.74, "ωB97M-V": 6.04}, {"member": "fluorinated α-Al₂O₃(0001), with 15.3 F per nm²", "note": "[surface] + 3 SiH₄ → [vacancy] + AlH₃ + 3 SiH₃F. Its own record lists a doubt.", "r²SCAN+rVV10": 6.73, "HSE06-D3(BJ)": 6.42, "rev-vdW-DF2": 5.81, "RPBE": 4.33, "ωB97M-V": 6.41}], "agreement": {"margin": 0.03, "all methods but RPBE": {"on_each_member's_sign": {"agree": 3, "disagree": 0}, "on_each_pair's_order": {"agree": 3, "disagree": 0}}, "all methods": {"on_each_member's_sign": {"agree": 3, "disagree": 0}, "on_each_pair's_order": {"agree": 2, "disagree": 1}}, "HSE06-D3(BJ) against r²SCAN+rVV10": {"on_each_member's_sign": {"agree": 3, "disagree": 0}, "on_each_pair's_order": {"agree": 3, "disagree": 0}, "mean_difference": -0.233, "mean_absolute_difference_as_percent_of_the_mean_size": 3.8, "mean_absolute_difference_in_changes_between_members_as_percent_of_their_mean_size": 9.2}, "rev-vdW-DF2 against r²SCAN+rVV10": {"on_each_member's_sign": {"agree": 3, "disagree": 0}, "on_each_pair's_order": {"agree": 3, "disagree": 0}, "mean_difference": -0.73, "mean_absolute_difference_as_percent_of_the_mean_size": 12.0, "mean_absolute_difference_in_changes_between_members_as_percent_of_their_mean_size": 19.0}, "ωB97M-V against r²SCAN+rVV10": {"on_each_member's_sign": {"agree": 3, "disagree": 0}, "on_each_pair's_order": {"agree": 3, "disagree": 0}, "mean_difference": -0.303, "mean_absolute_difference_as_percent_of_the_mean_size": 5.0, "mean_absolute_difference_in_changes_between_members_as_percent_of_their_mean_size": 2.0}, "RPBE against r²SCAN+rVV10": {"on_each_member's_sign": {"agree": 3, "disagree": 0}, "on_each_pair's_order": {"agree": 2, "disagree": 1}, "mean_difference": -1.85, "mean_absolute_difference_as_percent_of_the_mean_size": 30.4, "mean_absolute_difference_in_changes_between_members_as_percent_of_their_mean_size": 54.2}}}]}